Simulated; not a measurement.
{"formula": "TiMnRuIr", "space_group": "F-43m", "property": "Mössbauer parameters", "of": {"nucleus": "99Ru"}, "method": {"name": "r²SCAN", "program": "dft", "known_error": "In our tests its isomer shifts missed 11 measured ones by 0.06 mm/s on average, of a range of 1.9."}, "notes": ["The parameters are for atoms at rest. Velocities are for the γ ray of 89.4 keV. The coupling is eQVzz, for the excited level's tabulated quadrupole moment Q of +231 mb (Stone, IAEA, INDC(NDS)-0833, 2021).", "The hyperfine field rests on the calculated magnetic order, leaves out its orbital and dipolar parts, which can be as large, and isn't given as a value. In our tests on two oxides, with parallel spins, it was 0.9 and 2.9 times the measured one.", "The isomer shift is against Ru metal, from the density at the nucleus by a straight line that is fitted to the measured shifts of 11 sites. Four of those are complex ions, which we calculated in salts of our own choice. We haven't compared this nucleus's calculated couplings with measured ones.", "Spin–orbit coupling is left out, which can move the gradients at and beside Ir. In our tests it moved some heavy elements' by next to nothing, and Bi's in Bi₂Se₃ by over half.", "The gradients are those of the magnetic state, whose order, uneven filling of the orbitals or slight distortion can give a site a gradient or an asymmetry that the structure's symmetry forbids.", "The remaining notes are on the crystal's structure and ground state.", "A non-collinear magnetic order, of which none was calculated, may be lower.", "r²SCAN can give a metal moments that are too large, or that the real one lacks, and can choose the wrong order."], "caution": "The crystal's structure or ground state is in some doubt; see the notes after the results.", "structure": {"cell": {"a": 6.107}, "sites": [["Ti", "4a", 0, 0, 0], ["Mn", "4b", 0.5, 0.5, 0.5], ["Ru", "4c", 0.25, 0.25, 0.25], ["Ir", "4d", 0.75, 0.75, 0.75]], "relaxed_in": "r²SCAN", "starting_structure": "a calculated one from the Alexandria database"}, "values": {"sites": {"Ru": {"isomer_shift_mm_per_s": -0.2, "quadrupole_coupling_mm_per_s": 0.12, "Vzz_1e21_V_per_m2": 1.51, "asymmetry": 0, "Vzz_axis": "along ⟨111⟩ (along its bonds to Mn and Ti)", "contact_hyperfine_field_T": null}}}, "ground_state": {"method": "r²SCAN", "program": "dft", "energy_above_hull_meV_per_atom": 23, "magnetic_order": "antiferromagnetic"}, "notes_on_the_results": {"notes": ["At Ru the calculation gives a contact hyperfine field of size 9.3 T.", "By Löwdin's projections, Ru's d orbitals hold 7.52 electrons, and dxy + dx²−y² − (dxz + dyz)/2 − dz² is +0.04, with z along the axis of Vzz. These counts move charge from anions to cations, so they compare only between sites with like neighbours, and to about 0.03 electron. A positive imbalance makes Vzz more positive, but uneven p orbitals, which aren't counted, often outweigh it.", "The structure's symmetry would allow no gradient at Ru, but the magnetic order, or a distortion too slight to be shown, breaks that symmetry.", "The remaining notes are on the crystal's structure and ground state.", "In its magnetic order, a distortion strains the crystal by up to 0.4% and shifts atoms by up to 0.01 Å, which is averaged out in the structure that is given."]}, "run_times": {"this_property": ["r²SCAN single point with electric field gradients, 2 runs (8 atoms, spin-polarised): 23 s (1,728 k-points) and 44 s (4,000 k-points) on 16 vCPUs (AMD EPYC).", "r²SCAN single point (8 atoms, 864 k-points, spin-polarised): 17 s on 16 vCPUs (AMD EPYC).", "Together these used 22 vCPU-minutes."]}}